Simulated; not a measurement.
{"formula": "Sr6AgGa", "space_group": "I4/mmm", "property": "electric field gradients and quadrupole couplings", "method": {"name": "r²SCAN", "program": "dft", "known_error": "These runs use the DFT code's usual PAW data, as the ground state did."}, "notes": ["The gradients are for atoms at rest. Vzz is the tensor's principal value of largest size. A coupling is the size of eQVzz/h, for the isotope's tabulated quadrupole moment Q (Stone, IAEA, INDC(NDS)-0833, 2021). A site's number counts its element's sites in the structure's order.", "The gradients are those of the magnetic state, whose order, uneven filling of the orbitals or slight distortion can give a site a gradient or an asymmetry that the structure's symmetry forbids. Where it makes a site's atoms differ, the largest is given. An NQR line leaves out the hyperfine field of that order, which would split it."], "caution": "Some of these results are doubtful; see the notes after them.", "structure": {"cell": {"a": 5.632, "c": 21.216}, "sites": [["Sr", "4e", 0, 0, 0.2522], ["Sr", "8g", 0, 0.5, 0.0875], ["Ag", "2a", 0, 0, 0], ["Ga", "2b", 0, 0, 0.5]], "relaxed_in": "r²SCAN", "starting_structure": "a calculated one from the Alexandria database"}, "values": {"sites": {"Sr1": {"Vzz_1e21_V_per_m2": -2.14, "asymmetry": 0.0, "isotope": "87Sr", "quadrupole_coupling_size_MHz": 15.8, "highest_NQR_line_MHz": 2.63}, "Sr2": {"Vzz_1e21_V_per_m2": 1.78, "asymmetry": 0.34, "isotope": "87Sr", "quadrupole_coupling_size_MHz": 13.1, "highest_NQR_line_MHz": 2.16}, "Ag": {"Vzz_1e21_V_per_m2": 3.95, "asymmetry": 0.0}, "Ga": {"Vzz_1e21_V_per_m2": 0.75, "asymmetry": 0.0, "Vzz_axis": "along c", "isotope": "69Ga", "quadrupole_coupling_size_MHz": 3.09, "highest_NQR_line_MHz": 1.55}}}, "ground_state": {"method": "r²SCAN", "program": "dft", "energy_above_hull_meV_per_atom": null, "magnetic_order": "antiferromagnetic"}, "notes_on_the_results": {"notes": ["At Ga, a coarser mesh of k-points changes the gradient by 8%.", "At Sr1, Sr2 and Ag, a coarser mesh of k-points may change the gradient by up to a quarter, or by 0.04 × 10²¹ V/m² where it is small.", "The remaining notes are on the crystal's structure and ground state.", "Only some starts reach its moments, and DFT often gives such a metal moments that the real one lacks, so this one's may not be real.", "We don't give the energy above the hull, which is in doubt."]}, "run_times": {"this_property": ["r²SCAN single point with electric field gradients (16 atoms, 288 k-points, spin-polarised): 63 s on 16 vCPUs (Intel Xeon).", "r²SCAN single point with electric field gradients on a coarser k-mesh as a check (16 atoms, 243 k-points, spin-polarised): 93 s on 16 vCPUs (Intel Xeon).", "Together these used 42 vCPU-minutes."]}}